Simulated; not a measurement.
{"formula": "Ba11InAs9", "space_group": "Iba2", "property": "spin–orbit splittings at the band edges", "method": {"name": "r²SCAN with spin–orbit coupling", "program": "dft", "known_error": "In our tests on 11 semiconductors with no atom heavier than tellurium, r²SCAN's split-off energies were typically 5% under the measured ones (in Carrier and Wei, arXiv:cond-mat/0403409), while its gaps are usually too narrow, and its spin splittings have had only one test against measurement (Sakano et al., arXiv:1205.3005)."}, "notes": ["The bands, and so the gap, were made self-consistent with spin–orbit coupling, with no atom moved.", "Coordinates of k are in the reciprocal axes of the conventional cell.", "The remaining notes are on the crystal's structure and ground state.", "The gap in r²SCAN+rVV10 is typically 20 to 30% too narrow, by our tests."], "values": {"r²SCAN_gap_without_the_coupling_eV": 1.2, "r²SCAN_gap_with_the_coupling_eV": 1.18, "valence_top_at": "Γ", "conduction_bottom_at": "near k = (0.02, 0.4, 0)", "valence_spin_splitting_meV": 0, "valence_spin_splitting_coefficient_α_eV_Å": 0.08, "conduction_spin_splitting_meV": 7}, "structure": {"cell": {"a": 12.344, "b": 13.138, "c": 17.418}, "sites": [["Ba", "4a", 0, 0, 0], ["Ba", "8c", 0.0778, 0.2773, 0.0277], ["Ba", "8c", 0.0968, 0.2708, 0.3399], ["Ba", "8c", 0.1512, 0.1749, 0.6818], ["Ba", "8c", 0.1833, 0.4463, 0.5569], ["Ba", "8c", 0.1856, 0.4433, 0.816], ["In", "4a", 0, 0, 0.2876], ["As", "4b", 0, 0.5, 0.4344], ["As", "8c", 0.0298, 0.4095, 0.1873], ["As", "8c", 0.1222, 0.1099, 0.183], ["As", "8c", 0.1374, 0.1313, 0.8681], ["As", "8c", 0.1758, 0.1791, 0.5014]], "relaxed_in": "r²SCAN+rVV10", "starting_structure": "a guess, made by putting other elements into a known structure and scaling its cell"}, "ground_state": {"method": "r²SCAN+rVV10", "program": "dft", "energy_above_hull_meV_per_atom": 0, "magnetic_order": "none"}, "notes_on_the_results": {"notes": ["Without the coupling, neither edge is a threefold level that lies clear of the other bands, so no split-off energy is given.", "Spins at the valence edge: the band's two branches lie within 1 meV of each other. Near Γ they part by 2αk, with a linear coefficient α of 0.08 eV Å along [1 0 0] and next to nothing across it. The spins keep mostly to one axis, along [0 1 0]. Their component along it makes up 97% of their squared length, with each direction of k weighted by its splitting squared. Rashba's pattern makes up 68% of the spins' squared length, with the same weights.", "Spins at the conduction edge: the band's two branches lie 7.3 meV apart. The edge lies 0.187 Å⁻¹ from the zone-boundary point k = (0, 0.5, 0.5), where time reversal makes them meet, and 124 meV lower than the band there. That is more than the splitting, so the edge has been moved by something else, and no linear coefficient describes it."]}, "run_times": {"this_property": ["r²SCAN single point (42 atoms, 2×2×2 k-mesh): 70 s on 4 vCPUs (Intel Xeon).", "r²SCAN single point (42 atoms, 3×3×3 k-mesh): 34 s on 16 vCPUs (Intel Xeon).", "r²SCAN single point with band energies, 2 runs (42 atoms, 2×2×2 k-mesh): 27 s (bands at 18 k-points) and 56 s (bands at 25 k-points) on 16 vCPUs.", "r²SCAN+SOC single point with band energies (42 atoms, 2×2×2 k-mesh, with a search for the band edges over many further k-points): 9.6 min on 16 vCPUs (Intel Xeon).", "Together these used 3.2 vCPU-hours."]}}